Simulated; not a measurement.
{"material": "amorphous InGaZnO₄", "defect": "Zn vacancy", "method": "These results are calculated by density functional theory, in the hybrid HSE06 unless a key names another functional. The film is modelled by 6 periodic cells, with no surface, which were chosen from 8 for a low energy and a wide gap. First the learned potential PET-MAD-S 1.6 quenched them from the melt at about 60 K/ps, with springs to keep hot anions from pairing. r²SCAN then aged each by keeping whichever of over 100 local disturbances lowered it, and r²SCAN+rVV10 relaxed it to zero stress. Plain r²SCAN then relaxed its atoms once more. Each site is a random Zn atom of a cell. The film only relaxes about the defect, and isn't melted or annealed with it. The search can move the defect by a bond or more, and to another place at each charge. Our plane-wave PAW DFT code relaxed each charge at fixed volume and spin, first in r²SCAN (500 eV) from distorted starts and from the neighbouring charges' structures, and then in HSE06 (450 eV) from the best of those, at the k-point (¼, ¼, ¼), with Γ too for the band edges. Spin–orbit coupling and zero-point motion are left out. Charged cells have Kumagai and Oba's correction, and vertical levels that of Gake et al., both in our own code, with the film's dielectric constants from perturbation theory in r²SCAN, at Γ in one to three of its cells.", "known_error": "In our tests, mostly on vacancies, H and main-group guests in oxides and nitrides, a site's thermodynamic level in HSE06 moved by 0.05 eV in VASP at the same structures (root mean square), by 0.2 in a cell four times as large, and by 0.2 with 60% more starts, which moved a mean of six sites by 0.1. Most hardly moved, and a few by 1 eV or more. Those starts moved HSE06's vertical levels by 0.4 eV, and formation energies in both HSE06 and r²SCAN by 0.2, apart from two sites in Si₃N₄. Where we compared them, HSE06's gaps of such cells lay from about 1.5 eV under measured ones (SiO₂ and AlN) to about 1 over (Nb₂O₅), so whether a level near an edge is in a real film's gap isn't settled.", "check_against_measurements": "In HSE06, eleven vertical levels in amorphous oxides were 0.9 eV from measured absorption, photoemission and detrapping energies (root mean square), which misses our bar of 0.6, though an absorption also has the attraction that these leave out. The error in a change was 1.2 eV, against 2.1 for predicting none. HSE06's thermodynamic levels in two silicate glasses failed against redox potentials in melts: under 80% of pairs were in order, and changes were worse than predicting none. A melt compensates each charge and these cells don't, and the errors follow the defect's charge, by about 1 eV for each unit.", "definitions": "A level is the Fermi level at which two relaxed charges are equal in energy, whatever barrier lies between them. A vertical level keeps the atoms of its first charge, and has no attraction between electron and hole. Each method's edges are its own highest filled and lowest empty levels of the same cell with nothing added. They can be tail states, and they and the film's own traps can lie on the miscoordinated atoms that a fast quench leaves. U is the level at which a charge gains an electron less that at which it loses one. It is given only at sites where every carrier is on or beside the defect, so its mean needn't be the difference of the mean levels. A carrier counts as spread if under about half of it lies in a sphere of 15 atoms' volume. So small a cell can't hold a shallow, hydrogen-like state. A state with no unpaired electron is spin-restricted. Each method has its own state of each charge, which is the lowest that it found, except that one with a spread carrier has to be 0.7 eV lower to count, and one with a carrier trapped elsewhere 0.5 eV. Charges that weren't tried can be lower, as the film itself can trap further carriers. A bond is any contact within 0.45 Å of the covalent radii's sum that no third atom bridges at over 80°. Formation energies have the Fermi level at the method's own valence edge, and exchange atoms with hcp Zn. They leave out what the glass itself gained, where undoing the defect shows a gain. That as first relaxed is of the vacancy where it was made, with no search. An atom's spin or share is that in its Voronoi cell.", "charges_tried": ["0", "−1", "−2"], "site": "4 of 6", "place_angstrom": [4.72, 1.74, 0.7], "bonds_of_the_Zn_that_was_there_in_r2scan": "O at 1.92, O at 1.96, O at 1.97, O at 2.09 Å", "the_host_cells_atoms_by_number_of_bonds_in_r2scan": {"Ga": {"4": 9, "5": 5, "6": 1}, "In": {"5": 5, "6": 10}, "O": {"3": 24, "4": 36}, "Zn": {"4": 11, "5": 4}}, "structure_before_relaxing_made_from_the_r2scan_host": {"lattice_angstrom": [[10.903, -0.011, -0.027], [-0.012, 10.698, -0.102], [-0.027, -0.1, 10.955]], "positions_angstrom": {"Ga1": [5.69, 5.49, 4.15], "Ga2": [9.83, 1.01, 4.79], "Ga3": [9.52, 4.23, 11.1], "Ga4": [4.11, -0.54, 3.29], "Ga5": [3.78, 9.61, 0.17], "Ga6": [2.34, 6.7, 9.95], "Ga7": [9.78, 8.36, 5.24], "Ga8": [8.16, 7.44, -0.08], "Ga9": [10.02, 4.22, 5.88], "Ga10": [1.46, 1.82, 6.13], "Ga11": [1.55, 4.39, 7.52], "Ga12": [-0.01, 6.71, 0.47], "Ga13": [7.14, 2.9, 5.71], "Ga14": [5.01, 8.21, 5.47], "Ga15": [5.27, 1.11, 8.09], "In16": [8.59, 1.51, 8.51], "In17": [2.72, 9.09, 8.07], "In18": [6.26, 4.55, 12.26], "In19": [7.21, 10.22, 10.59], "In20": [3.75, 6.66, 1.92], "In21": [1.58, 0.93, 1.96], "In22": [7.14, 10.53, 5.3], "In23": [9.68, 1.56, 0.81], "In24": [7.26, 4.57, 8.95], "In25": [11.16, 9.44, 10.3], "In26": [0.88, 8.36, 2.6], "In27": [9.12, 5.59, 3.28], "In28": [4.13, 5.8, 7.1], "In29": [4.2, 4.17, -1.23], "In30": [3.87, 2.98, 3.33], "O31": [9.85, 7.59, 10.16], "O32": [3.21, 2.49, 10.66], "O33": [10.76, 5.06, 7.33], "O34": [8.02, 0.63, 1.49], "O35": [9.54, 3.87, 1.92], "O36": [7.96, 1.67, 4.49], "O37": [6.08, 3.6, 10.45], "O38": [9.01, 0.54, 6.68], "O39": [3.69, 0.23, 8.37], "O40": [5.23, 7.38, 3.78], "O41": [9.3, 10.7, 9.89], "O42": [10.69, 9.85, 1.39], "O43": [1.63, 2.57, 7.81], "O44": [3.7, 7.79, 6.78], "O45": [4.45, 4.93, 2.85], "O46": [3.91, 9.66, 4.97], "O47": [2.21, 10.51, 0.02], "O48": [7.72, 8.63, 1.25], "O49": [5.56, 3.63, 4.93], "O50": [2.52, 4.99, 6.0], "O51": [9.61, 8.48, 7.1], "O52": [2.04, 9.99, 3.12], "O53": [8.32, 4.37, 5.25], "O54": [5.74, 2.71, 2.07], "O55": [2.07, 6.73, 3.03], "O56": [0.3, 5.04, -0.19], "O57": [-0.04, 4.95, 4.36], "O58": [3.71, 8.11, 9.82], "O59": [3.05, 5.4, 11.16], "O60": [10.59, 1.43, 3.07], "O61": [8.25, 6.23, 7.98], "O62": [0.65, 8.06, 4.85], "O63": [8.11, 5.48, 10.88], "O64": [6.79, 0.59, 8.94], "O65": [1.24, 7.59, 8.7], "O66": [5.65, 6.68, 0.85], "O67": [0.68, 2.01, 0.3], "O68": [3.73, 1.06, 2.41], "O69": [1.96, 3.17, 2.44], "O70": [5.79, 6.15, 5.9], "O71": [6.55, 8.85, 6.33], "O72": [7.79, 3.18, 7.49], "O73": [5.41, 5.67, 8.77], "O74": [10.7, 2.55, 5.58], "O75": [2.7, 5.26, 8.66], "O76": [1.02, 10.36, 8.58], "O77": [4.71, 2.93, 8.02], "O78": [8.9, 2.84, 10.13], "O79": [7.13, 5.43, 2.98], "O80": [0.73, 0.15, 5.84], "O81": [7.06, 8.27, 9.62], "O82": [9.15, 9.87, 4.26], "O83": [2.93, 2.13, 5.09], "O84": [6.08, 10.27, 3.39], "O85": [8.66, 7.05, 4.75], "O86": [10.09, 7.01, 2.05], "O87": [5.94, 1.32, 6.31], "O88": [4.17, 8.82, 1.79], "O89": [1.47, 7.77, 0.44], "O90": [5.23, 10.69, 0.02], "Zn91": [7.69, 8.19, 7.76], "Zn92": [10.29, 6.86, 8.16], "Zn93": [1.55, 6.1, 4.72], "Zn94": [0.2, 3.35, 3.21], "Zn95": [1.78, 3.77, 0.58], "Zn96": [10.51, 10.23, 7.29], "Zn97": [5.43, 7.18, 9.97], "Zn98": [4.33, 2.7, 6.2], "Zn99": [8.96, 9.74, 2.29], "Zn100": [1.98, 9.57, 5.04], "Zn101": [7.74, 6.07, 6.13], "Zn102": [6.83, 1.35, 2.84], "Zn103": [2.18, 1.23, 9.48], "Zn104": [6.16, 8.3, 2.34]}}, "gap_in_hse06_ev": 2.78, "gap_in_r2scan_ev": 1.63, "levels": [{"charges": "0/−1", "above_valence_edge_in_hse06_ev": 1.5, "below_conduction_edge_in_hse06_ev": 1.29, "above_valence_edge_in_r2scan_ev": 0.27}, {"charges": "−1/−2", "above_valence_edge_in_hse06_ev": 1.25, "below_conduction_edge_in_hse06_ev": 1.54, "above_valence_edge_in_r2scan_ev": 0.68}, {"charges": "0/−2", "above_valence_edge_in_hse06_ev": 1.37, "below_conduction_edge_in_hse06_ev": 1.41, "above_valence_edge_in_r2scan_ev": 0.47}], "vertical_levels": [{"from_charge": "−1", "to_charge": "−2", "above_valence_edge_in_hse06_ev": 2.56, "below_conduction_edge_in_hse06_ev": 0.22}, {"from_charge": "−2", "to_charge": "−1", "above_valence_edge_in_hse06_ev": 0.39, "below_conduction_edge_in_hse06_ev": 2.39}], "u_by_charge_in_hse06_ev": {"−1": -0.25}, "neutral_formation_energy_as_first_relaxed_in_r2scan_ev": 6.01, "gained_by_the_glass_itself_in_r2scan_ev": 0.41, "states_in_hse06": [{"charge": "0", "unpaired_electrons": 0, "carriers": "on or beside the defect", "lowest_of_the_charges_tried_at_fermi_levels": "below 1.37 eV", "formation_energy_in_r2scan_ev": 4.67, "Zn_atoms_that_moved_over_1.2_angstrom_and_may_have_moved_the_defect": 1, "new_bonds_between_anions": ["O45–O54 at 1.47 Å"], "other_minima": [{"uncorrected_energy_over_this_in_hse06_ev": 0.5, "unpaired_electrons": 2, "carriers": "some trapped elsewhere in the film"}, {"uncorrected_energy_over_this_in_hse06_ev": 1.6, "unpaired_electrons": 0}, {"uncorrected_energy_over_this_in_hse06_ev": 2.05, "unpaired_electrons": 2}], "unpaired_electrons_tried_in_either_method": [0, 2], "starts": {"HSE06": 5, "r²SCAN": 26}, "largest_force_ev_per_angstrom": 0.043, "relaxed_positions_of_atoms_that_moved_over_0.15_angstrom": {"Ga2": [9.82, 0.91, 5.11], "Ga3": [9.86, 3.49, 11.09], "Ga4": [3.92, -0.74, 3.35], "Ga5": [3.74, 9.77, 0.22], "Ga8": [8.16, 7.58, -0.26], "Ga10": [1.33, 1.78, 6.39], "Ga12": [-0.21, 6.59, 0.45], "Ga13": [7.02, 2.81, 5.56], "Ga15": [5.22, 1.23, 7.83], "In16": [8.48, 1.66, 8.36], "In18": [6.73, 4.81, 12.05], "In19": [7.3, 10.35, 10.33], "In21": [1.14, 0.92, 1.87], "In22": [7.12, 10.46, 5.11], "In23": [8.97, 2.03, 2.42], "In24": [7.46, 4.64, 8.94], "In28": [4.25, 5.91, 7.31], "In29": [4.36, 4.07, -1.13], "In30": [3.89, 2.68, 3.34], "O32": [2.9, 2.71, 10.51], "O35": [8.78, 3.98, 1.74], "O37": [6.29, 3.62, 10.43], "O38": [8.85, 0.44, 6.68], "O40": [4.91, 7.19, 3.88], "O41": [9.26, 10.56, 9.46], "O44": [3.8, 7.83, 6.88], "O45": [4.31, 4.82, 2.83], "O46": [3.75, 9.63, 5.02], "O47": [2.16, 10.71, 0.1], "O49": [5.41, 3.53, 4.75], "O50": [2.68, 5.01, 6.09], "O52": [1.94, 10.17, 3.13], "O53": [8.34, 4.33, 5.03], "O54": [4.99, 3.89, 1.92], "O56": [0.3, 4.88, 0.11], "O57": [0.04, 4.81, 4.4], "O60": [10.68, 1.53, 3.53], "O63": [8.2, 5.68, 10.77], "O64": [6.66, 0.85, 8.88], "O67": [-0.38, 2.06, 0.89], "O68": [4.42, 0.89, 2.71], "O69": [2.04, 2.88, 2.35], "O70": [5.81, 5.92, 5.95], "O72": [7.64, 3.27, 7.26], "O73": [5.49, 5.72, 8.95], "O74": [10.55, 2.51, 5.99], "O77": [4.64, 3.03, 7.87], "O78": [9.07, 3.26, 9.5], "O79": [7.03, 5.77, 3.0], "O80": [0.62, 0.13, 6.04], "O81": [7.03, 8.37, 9.49], "O83": [2.53, 2.37, 5.07], "O84": [6.1, 9.64, 3.42], "O87": [5.95, 1.25, 6.1], "O88": [3.77, 8.82, 1.8], "O89": [1.3, 7.72, 0.4], "O90": [5.41, 10.43, 0.18], "Zn94": [0.9, 3.17, 3.89], "Zn95": [2.01, 4.02, 0.72], "Zn96": [10.29, 10.19, 7.62], "Zn97": [5.41, 7.33, 10.04], "Zn98": [3.92, 3.27, 6.15], "Zn100": [1.81, 9.65, 5.04], "Zn102": [6.1, 0.27, 2.04], "Zn103": [2.35, 1.27, 9.4], "Zn104": [6.44, 7.86, 2.51]}}, {"charge": "−1", "unpaired_electrons": 1, "carriers": "on or beside the defect", "formation_energy_in_r2scan_ev": 4.93, "correction_included_in_hse06_ev": 0.3, "Zn_atoms_that_moved_over_1.2_angstrom_and_may_have_moved_the_defect": 1, "atoms_with_most_spin": [{"atom": "O54", "spin": 0.86, "from_where_the_vacancy_was_made_angstrom": 2.5, "bonds": "Zn at 2.11, In at 2.17, In at 2.28 Å"}], "other_minima": [{"uncorrected_energy_over_this_in_hse06_ev": 0.34, "unpaired_electrons": 1}], "unpaired_electrons_tried_in_either_method": [1], "starts": {"HSE06": 4, "r²SCAN": 15}, "largest_force_ev_per_angstrom": 0.017, "relaxed_positions_of_atoms_that_moved_over_0.15_angstrom": {"Ga2": [9.87, 0.93, 5.04], "Ga3": [10.09, 3.36, 11.11], "Ga4": [3.95, -0.57, 3.32], "Ga12": [-0.16, 6.56, 0.43], "In18": [6.44, 4.81, 12.11], "In19": [7.36, 10.21, 10.45], "In21": [1.15, 0.91, 1.82], "In22": [7.04, 10.52, 5.09], "In23": [8.52, 2.21, 2.56], "In24": [7.47, 4.6, 9.06], "In29": [4.29, 4.05, -1.2], "O32": [3.02, 2.57, 10.54], "O40": [5.14, 7.26, 3.74], "O41": [9.31, 10.46, 9.48], "O45": [4.51, 4.76, 2.73], "O46": [3.78, 9.55, 4.96], "O52": [1.95, 10.18, 3.09], "O54": [6.49, 2.81, 2.07], "O56": [0.36, 4.92, -0.09], "O60": [10.42, 1.48, 3.26], "O66": [5.62, 6.84, 0.88], "O67": [0.32, 2.06, 0.31], "O68": [4.14, 1.1, 2.59], "O69": [1.88, 3.0, 2.41], "O78": [8.94, 3.16, 9.75], "O84": [6.01, 10.04, 3.31], "O88": [3.94, 8.83, 1.83], "O89": [1.35, 7.69, 0.4], "O90": [5.42, 10.48, 0.18], "Zn94": [0.3, 3.35, 3.42], "Zn95": [1.94, 3.84, 0.59], "Zn96": [10.36, 10.2, 7.55], "Zn100": [1.85, 9.64, 5.0], "Zn102": [5.93, 0.79, 1.88]}}, {"charge": "−2", "unpaired_electrons": 0, "lowest_of_the_charges_tried_at_fermi_levels": "above 1.37 eV", "formation_energy_in_r2scan_ev": 5.61, "correction_included_in_hse06_ev": 0.84, "Zn_atoms_that_moved_over_1.2_angstrom_and_may_have_moved_the_defect": 1, "unpaired_electrons_tried_in_either_method": [0], "starts": {"HSE06": 2, "r²SCAN": 10}, "largest_force_ev_per_angstrom": 0.008, "relaxed_positions_of_atoms_that_moved_over_0.15_angstrom": {"Ga2": [9.86, 0.94, 5.03], "Ga3": [10.06, 3.37, 11.14], "Ga12": [-0.16, 6.56, 0.44], "In18": [6.46, 4.68, 12.16], "In19": [7.37, 10.18, 10.48], "In21": [1.14, 0.91, 1.84], "In22": [7.04, 10.51, 5.09], "In23": [8.39, 2.22, 2.58], "In24": [7.45, 4.6, 9.06], "O32": [3.06, 2.57, 10.55], "O40": [5.06, 7.25, 3.76], "O41": [9.32, 10.45, 9.49], "O45": [4.47, 4.77, 2.76], "O52": [2.0, 10.17, 3.04], "O54": [6.5, 2.89, 2.15], "O56": [0.36, 4.92, -0.07], "O60": [10.37, 1.48, 3.24], "O67": [0.36, 2.11, 0.32], "O68": [4.19, 1.11, 2.56], "O69": [1.9, 2.98, 2.44], "O78": [8.94, 3.15, 9.76], "O79": [7.13, 5.58, 2.99], "O84": [6.03, 9.9, 3.39], "O88": [4.0, 8.83, 1.79], "O89": [1.34, 7.71, 0.39], "O90": [5.37, 10.59, 0.07], "Zn94": [0.27, 3.35, 3.37], "Zn96": [10.37, 10.2, 7.56], "Zn100": [1.89, 9.69, 4.96], "Zn102": [5.81, 1.25, 1.45]}}]}